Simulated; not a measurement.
{"formula": "CoGe3", "space_group": "Cmce", "property": "electric field gradients and quadrupole couplings", "method": {"name": "r²SCAN", "program": "dft", "known_error": "In our tests on 74 crystals, none a known magnet or with a U, 83 quadrupole couplings lay typically 10% from the measured ones, but small ones can be far off, and in four salts with nearly degenerate d orbitals Fe's Mössbauer splittings were mostly 1.6 to 3 times too large."}, "notes": ["The gradients are for atoms at rest. Vzz is the tensor's principal value of largest size. A coupling is the size of eQVzz/h, for the isotope's tabulated quadrupole moment Q (Stone, IAEA, INDC(NDS)-0833, 2021). A site's number counts its element's sites in the structure's order.", "The gradients are those of the magnetic state, whose order, uneven filling of the orbitals or slight distortion can give a site a gradient or an asymmetry that the structure's symmetry forbids. Where it makes a site's atoms differ, the largest is given. An NQR line leaves out the hyperfine field of that order, which would split it.", "The remaining notes are on the crystal's structure and ground state.", "r²SCAN puts the magnetic metals Cr, Fe and Co too low in energy beside many of their compounds, so one that has been made can seem unstable, most of all where that element is among its competing phases."], "caution": "Some of these results are doubtful; see the notes after them.", "values": {"sites": {"Co": {"Vzz_1e21_V_per_m2": 0.67, "asymmetry": 0.52, "Vzz_axis": "along a (towards a neighbouring Co)", "isotope": "59Co", "quadrupole_coupling_size_MHz": 6.84, "highest_NQR_line_MHz": 1.42}, "Ge1": {"Vzz_1e21_V_per_m2": 7.9, "asymmetry": 0.26, "isotope": "73Ge", "quadrupole_coupling_size_MHz": 37.4, "highest_NQR_line_MHz": 6.2}, "Ge2": {"Vzz_1e21_V_per_m2": 8.6, "asymmetry": 0.39, "isotope": "73Ge", "quadrupole_coupling_size_MHz": 40.7, "highest_NQR_line_MHz": 6.7}}}, "structure": {"cell": {"a": 15.558, "b": 5.642, "c": 5.65}, "sites": [["Co", "8d", 0.0823, 0, 0], ["Ge", "8f", 0, 0.155, 0.3451], ["Ge", "16g", 0.1687, 0.2409, 0.7396]], "relaxed_in": "r²SCAN", "starting_structure": "a guess, made by putting other elements into another crystal's structure, and relaxing or resizing it with learned potentials"}, "ground_state": {"method": "r²SCAN", "program": "dft", "energy_above_hull_meV_per_atom": 140, "magnetic_order": "antiferromagnetic", "kind_of_order_is_decided_in_this_method": false}, "notes_on_the_results": {"notes": ["At Co, a coarser mesh of k-points changes the gradient by 7%.", "By Löwdin's projections, Co's d orbitals hold 8.03 electrons, and dxy + dx²−y² − (dxz + dyz)/2 − dz² is +0.04, with z along the axis of Vzz. These counts move charge from anions to cations, so they compare only between sites with like neighbours, and to about 0.03 electron. A positive imbalance makes Vzz more positive, but uneven p orbitals, which aren't counted, often outweigh it.", "At Ge1 and Ge2, a coarser mesh of k-points may change the gradient by up to a quarter, or by 0.04 × 10²¹ V/m² where it is small.", "The remaining notes are on the crystal's structure and ground state.", "The magnetic order is undecided, since the lowest states are too close to rank with confidence. DFT often gives a metal weak moments that the real one lacks, so this one's may not be real."]}, "run_times": {"this_property": ["r²SCAN single point with electric field gradients, 2 runs (16 atoms, spin-polarised): 2.0 min (420 k-points) and 3.4 min (768 k-points) on 16 vCPUs (AMD EPYC).", "r²SCAN single point (16 atoms, 420 k-points, spin-polarised): 2.2 min on 16 vCPUs (AMD EPYC).", "Together these used 2.0 vCPU-hours."]}}